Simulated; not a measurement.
{"formula": "Ba3(PO4)2", "space_group": "R-3m", "property": "dielectric response", "method": {"name": "r²SCAN perturbation theory, at 0 K", "program": "dft", "known_error": "In our tests against measurements, in r²SCAN, electronic permittivities of main-group and closed-shell compounds were typically 4% too high (65 crystals), and static ones under 20 were 4% off (85, mostly measured at room temperature)."}, "notes": ["The indices and the reflectance, at normal incidence, hold well below the gap and above the vibrations, and the polarisability is by Clausius and Mossotti's relation. A single permittivity is a mean over directions, and the single index and the reflectance follow from the mean electronic permittivity. The principal indices are listed lowest first, and the birefringence is their spread.", "Tensors have x along a and y in the plane of a and b, and a Born tensor is that of the atom at its site's listed position, with a row for each direction of the field. An element's sites are numbered in the structure's order.", "The listed frequencies are harmonic, at Γ and transverse, with each degenerate set given once. Stability away from Γ wasn't calculated.", "The remaining notes are on the crystal's structure and ground state.", "The gap in r²SCAN is typically 20 to 30% too narrow, by our tests."], "values": {"static_permittivity": 13.7, "electronic_permittivity": 3.11, "ionic_permittivity": 10.6, "refractive_index": 1.76, "principal_refractive_indices": [1.76, 1.765, 1.765], "birefringence": 0.006, "reflectance_below_the_gap": 0.076, "electronic_polarisability_Å3_per_formula_unit": 18.9, "static_permittivity_tensor": [[15.7, 0, 0], [0, 15.7, 0], [0, 0, 9.8]], "electronic_permittivity_tensor": [[3.12, 0, 0], [0, 3.12, 0], [0, 0, 3.1]], "born_charges_e": [{"site": "Ba1", "mean": 2.71, "tensor": [[2.7, 0, 0], [0, 2.7, 0], [0, 0, 2.72]]}, {"site": "Ba2", "mean": 2.85, "tensor": [[2.81, 0, 0], [0, 2.81, 0], [0, 0, 2.92]]}, {"site": "P", "mean": 3.36, "tensor": [[3.35, 0, 0], [0, 3.35, 0], [0, 0, 3.38]]}, {"site": "O1", "mean": -1.82, "tensor": [[-1.35, 0, 0], [0, -1.35, 0], [0, 0, -2.78]]}, {"site": "O2", "mean": -1.91, "tensor": [[-2.24, 0.33, 0.27], [0.33, -1.87, -0.16], [0.31, -0.18, -1.63]]}], "infrared_active_frequencies_cm-1": [67, 124, 139, 169, 197, 420, 547, 549, 923, 987, 1031], "permittivity_that_each_adds": [3.17, 3.64, 0.7, 1.27, 1.07, 0.0, 0.1, 0.16, 0.01, 0.32, 0.16], "other_optical_frequencies_cm-1": [106, 108, 158, 159, 173, 199, 205, 406, 555, 597, 927, 981, 1044], "highest_polar_longitudinal_frequency_cm-1": 1113}, "measured": ["The measured highest Raman-active phonon that isn't an LO mode is 1043 cm⁻¹, at room temperature, by Raman spectroscopy, on a powder (Zhai et al., Solid State Communications, 2011).", "A measured frequency includes anharmonicity, which a harmonic one leaves out, and a mode that the measurement doesn't see can lie higher.", "Measured: refractive index 1.645 (at 589 nm, greatest principal value).", "Measured: refractive index 1.514 (at 589 nm, least principal value)."], "structure": {"cell": {"a": 5.612, "c": 21.065}, "sites": [["Ba", "3a", 0, 0, 0], ["Ba", "6c", 0, 0, 0.2088], ["P", "6c", 0, 0, 0.4075], ["O", "6c", 0, 0, 0.3345], ["O", "18h", 0.1501, 0.8499, 0.5674]], "relaxed_in": "r²SCAN", "starting_structure": "a measured one from the Crystallography Open Database"}, "ground_state": {"method": "r²SCAN", "program": "dft", "energy_above_hull_meV_per_atom": 0, "magnetic_order": "none"}, "notes_on_the_results": {"notes": ["Of the 10.6 that the ions add to the mean permittivity, 3.64 comes from the vibration at 124 cm⁻¹ (kinetic energy 47% Ba, 43% O and 10% P), 3.17 from that at 67 cm⁻¹ (74% Ba and 24% O) and 1.27 from that at 169 cm⁻¹ (45% Ba, 36% O and 19% P). The polar vibrations' mean frequency, weighted by what each adds and taken over inverse squares, is 100 cm⁻¹.", "The lowest optical vibration's kinetic energy is 74% Ba and 24% O, and the highest one's 54% O and 46% P.", "The structure's symmetry forbids piezoelectricity."]}, "run_times": {"this_property": ["r²SCAN DFPT Γ-point phonons, permittivity and Born charges with their ground state (13 atoms, 4×4×4 k-mesh, 4×4×4 k-mesh for the field's response in a reduced basis): 6.4 min on 4 vCPUs (AMD EPYC 9R45)."]}}